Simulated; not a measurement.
{"formula": "Cu2HgSiSe2S2", "space_group": "Fmm2", "property": "point defect", "of": {"defect": "V on Cu's site"}, "method": {"name": "HSE06 supercell at one k-point, with the atoms held where r²SCAN left them after a search in PBEsol, and corrected for its size", "program": "VASP 6.6.1, with our DFT code for the band gap and the permittivities, and pydefect 0.10.1 for the correction", "known_error": "Twelve levels of V to Ni in five semiconductors, none an oxide or halide, lay 0.2 eV too near the valence band on average and up to 0.75."}, "notes": ["Charges from +4 to −4 were calculated, in a supercell of 48 atoms whose images lie 10.3 Å apart. There, at one mean-value k-point, away from Γ, VASP relaxed 54 defect structures with PBEsol, and then, with r²SCAN, the best at each charge that the defect held. A relaxation stops, often at its first step in the second functional, once it is predicted to gain under 4 meV more in the first or 8 meV in the second, and that gain is counted. One that runs out of steps may have up to 50 meV left. The size correction (after Kumagai and Oba) uses a static permittivity of 10.9 to 17.2 by axis, from our DFT code's perturbation theory with r²SCAN. That functional gives this crystal a direct gap of only 0.53 eV, so the permittivity is a rough one, from a coarse k-mesh that avoids the points of high symmetry.", "Only the nearest neighbours are listed, so longer bonds may be left out.", "The remaining notes are on the crystal's structure and ground state.", "r²SCAN puts Cu's and Ag's filled d levels too high, so such a compound's gap is typically 0.6 to 1.1 eV too narrow, and can close."], "caution": "Some of these results are doubtful; see the notes after them.", "structure": {"cell": {"a": 7.92, "b": 7.962, "c": 10.574}, "sites": [["Cu", "8b", 0.25, 0.25, 0], ["Hg", "4a", 0, 0, 0.2376], ["Si", "4a", 0, 0, 0.7272], ["Se", "8c", 0, 0.2195, 0.8681], ["S", "8d", 0.2167, 0, 0.6043]], "relaxed_in": "r²SCAN", "starting_structure": "a calculated one from the Open Quantum Materials Database"}, "values": {"host_band_gap_eV": 1.32, "stable_charges": [2, 1, 0], "further_charges_may_be_stable": true, "transition_levels": [{"charges": "+2/+1", "above_valence_band_eV": 0.24, "below_conduction_band_eV": 1.08}, {"charges": "+1/0", "above_valence_band_eV": null, "below_conduction_band_eV": null}]}, "ground_state": {"method": "r²SCAN", "program": "our DFT code", "energy_above_hull_meV_per_atom": 23, "magnetic_order": "none"}, "notes_on_the_results": {"notes": ["VASP then ran HSE06 on five of the defect's structures and on the perfect cell, with the atoms held. Those are the states that were stable in r²SCAN or might become so, with any other spin that lay lowest in PBEsol but that neither of the two could hold, and the hybrid hasn't tested any other charge. The valence-band top is the perfect cell's highest level, moved by r²SCAN's step from its k-point to the true top, and the gap of 1.3 eV is HSE06's by our DFT code. These values leave out spin–orbit coupling, which hardly changes the ground state's gap.", "As the Fermi level rises through the gap, the defect's charge goes from +2 to +1, then 0. (+2/+1) lies 0.24 eV above the valence-band top and 1.08 eV below the conduction-band bottom. (+1/0) isn't settled: at a charge of 0, a further electron may well be held like the one before it, but this method can't show by how much. It isn't known whether the defect can turn negative.", "Counting from the valence-band top, the study from r²SCAN's energies, in the same gap, has (+2/+1) at 0.61 eV; (+1/0) not settled.", "At a charge of +2, with two unpaired electrons and 89% of the atoms' spin on one V, it has 2 S at 2.36 Å and 2 Se at 2.48 Å, where Cu had 2 S at 2.29 Å and 2 Se at 2.43 Å. At a charge of +1, with three unpaired electrons and 93% of the atoms' spin on one V, it has 2 S at 2.41 Å and 2 Se at 2.55 Å, where Cu had 2 S at 2.29 Å and 2 Se at 2.43 Å.", "In HSE06 some of the charge is in a band at a charge of +4, so that state is left out.", "At a charge of −4 at least one starting structure didn't settle, or rearranged the whole cell, and is left out. Where V has a partly filled d or f shell, its levels are less sure, since its structures and spins come from semilocal functionals, and a hybrid too can misplace such a shell. That near the valence-band top, and at so high a charge, (+2/+1) may not lie in the gap at all, given the error of the correction for the cell's size.", "These further numbers aren't settled. By HSE06's own states, at +4, +2, +1, 0 and −1, (+1/0) lies 0.32 eV inside the conduction band."]}, "run_times": {"this_property": ["Our DFT code, r²SCAN single point (8 atoms, 4×4×4 k-mesh): 5 s on 4 vCPUs (AMD EPYC).", "Our DFT code, HSE06 single point with band energies (8 atoms, 5×5×5 k-mesh, bands at 2 k-points): 83 s on 16 vCPUs (AMD EPYC).", "Our DFT code, r²SCAN single point with band energies (8 atoms, 5×5×5 k-mesh, bands at 4 k-points): 11 s on 4 vCPUs (AMD EPYC).", "Our DFT code, r²SCAN DFPT permittivity and Born charges with their ground state (8 atoms, 4×4×4 k-mesh): 7.1 min on 4 vCPUs (AMD EPYC).", "Our DFT code, r²SCAN DFPT Γ-point phonons with their ground state (8 atoms, 4×4×4 k-mesh): 27 s on 16 vCPUs (AMD EPYC).", "pydefect, finite-size charge corrections, 63 runs: 2 to 5 s each on 4 vCPUs (AMD EPYC), summing to 2.2 min.", "Its runs, timed or not, include those on the perfect crystal, and the semilocal search for the defect's structures."]}}